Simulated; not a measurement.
{"formula": "SrAgP", "space_group": "P6_3/mmc", "property": "effective masses", "method": {"name": "r²SCAN without spin–orbit coupling or phonons, as the bare bands' conductivity masses, averaged over each edge's carriers at 300 K", "program": "The DFT code and BoltzTraP2 26.3.1", "known_error": "In our tests against HSE06 with spin–orbit coupling, r²SCAN's mean masses were 8% off for the electrons of 12 semiconductors and 13% off for the holes of nine, which were mostly too light."}, "notes": ["A carrier's mass is the harmonic mean over directions.", "The distance to the next band is the least at one k-point, among the states within 0.1 eV of the edge.", "Spin–orbit coupling splits a degenerate valence top, and can make the holes' density-of-states mass lighter."], "values": {"electron_mass_mₑ": 0.53, "electron_masses_by_direction_mₑ": {"in the ab plane": 0.39, "along c": 1.6}, "electron_density_of_states_mass_mₑ": 0.91, "effective_density_of_conduction_states_at_300_K_per_cm3": 2.2e+19, "conduction_bottom_at": "Γ", "distance_to_the_next_conduction_band_eV": 0.01, "hole_mass_mₑ": 0.2, "hole_masses_by_direction_mₑ": {"in the ab plane": 0.14, "along c": 0.94}, "hole_density_of_states_mass_mₑ": 0.4, "effective_density_of_valence_states_at_300_K_per_cm3": 6.4e+18, "valence_top_at": "Γ", "distance_to_the_next_valence_band_eV": 0.0}, "structure": {"cell": {"a": 4.407, "c": 8.318}, "sites": [["Sr", "2a", 0, 0, 0], ["Ag", "2c", "1/3", "2/3", 0.25], ["P", "2d", "1/3", "2/3", 0.75]], "relaxed_in": "r²SCAN", "starting_structure": "a measured one from the Crystallography Open Database"}, "ground_state": {"method": "r²SCAN", "program": "dft", "energy_above_hull_meV_per_atom": 0, "magnetic_order": "none"}, "notes_on_the_results": {"notes": ["Two bands meet at the valence top.", "The remaining notes are on the crystal's structure and ground state.", "At its size, the gap in r²SCAN is typically 20 to 40% too narrow, by our tests, and can be under half the real one."]}, "run_times": {"this_property": ["r²SCAN single point with band energies, 4 runs (6 atoms, 196 k-points): from 6 s (bands at 42 k-points) to 18 s (bands at 249 k-points) on 4 vCPUs, summing to 42 s.", "r²SCAN single point with band energies, 2 runs (6 atoms, 196 k-points, bands at 320 k-points): 4 to 5 s each on 16 vCPUs (AMD EPYC).", "BoltzTraP2, band interpolation and Boltzmann transport (6 atoms, 6 bands, 679 irreducible k-points): 31 s on 4 vCPUs (Intel Xeon).", "Together these used 7.3 vCPU-minutes."]}}